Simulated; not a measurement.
{"formula": "Ca2MgCu3", "space_group": "R-3m", "property": "plasma frequency and Fermi velocity", "method": {"name": "r²SCAN", "program": "The DFT code and BoltzTraP2 26.3.1", "known_error": "In our tests on 28 metals, its plasma frequencies missed the measured ones by 13% in the median and were mostly too high, most of all in the magnets Fe and FeSn, at 1.7 and 2.6 times the measured."}, "notes": ["BoltzTraP2 interpolated the bands from 489 irreducible k-points. The sums over the Fermi surface are at 300 K, without spin–orbit coupling. The plasma frequency is Drude's, unscreened. All electrons are taken to have one mean free path λ, which isn't calculated. Correlations that make electrons heavier are left out."], "structure": {"cell": {"a": 5.534, "c": 13.126}, "sites": [["Ca", "6c", 0, 0, 0.3767], ["Mg", "3a", 0, 0, 0], ["Cu", "9d", 0.5, 0, 0.5]], "relaxed_in": "r²SCAN", "starting_structure": "a calculated one from the Alexandria database"}, "values": {"plasma_frequency_eV": 5.39, "rms_fermi_velocity_1e5_m_per_s": 6.51, "resistivity_times_mean_free_path_1e-16_ohm_m2": 12.1, "lowest_plasma_frequency_eV": 5.33, "highest_plasma_frequency_eV": 5.52, "resistivity_times_mean_free_path_along_best_axis_1e-16_ohm_m2": 11.1, "resistivity_times_mean_free_path_along_worst_axis_1e-16_ohm_m2": 12.6}, "ground_state": {"method": "r²SCAN", "program": "dft", "energy_above_hull_meV_per_atom": 93, "magnetic_order": "none"}, "notes_on_the_results": {"notes": ["The plasma frequency is 5.33 eV in the ab plane and 5.52 along c, with a root mean square of 5.39. On their own k-mesh, these sums have 0.51 states per eV and atom at the Fermi level.", "The resistivity times λ is 12.6 × 10⁻¹⁶ Ω m² in the ab plane and 11.1 along c, with a harmonic mean of 12.1."]}, "run_times": {"this_property": ["r²SCAN single point with band energies, 2 runs (6 atoms, 432 k-points): 10 s (bands at 77 k-points) and 18 s (bands at 189 k-points) on 4 vCPUs (AMD EPYC).", "r²SCAN single point with band energies, 3 runs (6 atoms, 432 k-points): from 8 s (bands at 489 k-points) to 9 s (bands at 320 k-points) on 16 vCPUs (AMD EPYC), summing to 26 s.", "BoltzTraP2, band interpolation and Boltzmann transport, 3 runs (6 atoms, 6 bands): from 11 s (77 irreducible k-points) to 13 s (189 irreducible k-points) on 4 vCPUs (Intel Xeon), summing to 36 s.", "Together these used 11 vCPU-minutes."]}}